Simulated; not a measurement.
{"formula": "La2RuAuN", "space_group": "P4/mmm", "property": "Mössbauer parameters", "of": {"nucleus": "99Ru"}, "method": {"name": "r²SCAN", "program": "dft", "known_error": "In our tests its isomer shifts missed 11 measured ones by 0.06 mm/s on average, of a range of 1.9."}, "notes": ["The parameters are for atoms at rest. Velocities are for the γ ray of 89.4 keV. The coupling is eQVzz, for the excited level's tabulated quadrupole moment Q of +231 mb (Stone, IAEA, INDC(NDS)-0833, 2021).", "The isomer shift is against Ru metal, from the density at the nucleus by a straight line that is fitted to the measured shifts of 11 sites. Four of those are complex ions, which we calculated in salts of our own choice. We haven't compared this nucleus's calculated couplings with measured ones.", "Spin–orbit coupling is left out, which can move the gradients at and beside Au. In our tests it moved some heavy elements' by next to nothing, and Bi's in Bi₂Se₃ by over half."], "values": {"sites": {"Ru": {"isomer_shift_mm_per_s": -0.04, "quadrupole_coupling_mm_per_s": -1.43, "Vzz_1e21_V_per_m2": -18.4, "asymmetry": 0, "Vzz_axis": "along c (towards a neighbouring N)"}}}, "structure": {"cell": {"a": 5.275, "c": 3.838}, "sites": [["La", "2e", 0, 0.5, 0.5], ["Ru", "1a", 0, 0, 0], ["Au", "1c", 0.5, 0.5, 0], ["N", "1b", 0, 0, 0.5]], "relaxed_in": "r²SCAN", "starting_structure": "a calculated one from the Alexandria database"}, "ground_state": {"method": "r²SCAN", "program": "dft", "energy_above_hull_meV_per_atom": 70, "magnetic_order": "none"}, "notes_on_the_results": {"notes": ["By Löwdin's projections, Ru's d orbitals hold 7.15 electrons, and dxy + dx²−y² − (dxz + dyz)/2 − dz² is +0.78, with z along the axis of Vzz. These counts move charge from anions to cations, so they compare only between sites with like neighbours, and to about 0.03 electron. A positive imbalance makes Vzz more positive, but uneven p orbitals, which aren't counted, often outweigh it."]}, "run_times": {"this_property": ["r²SCAN single point with electric field gradients, 2 runs (5 atoms): 30 s (1,764 k-points) and 50 s (3,630 k-points) on 4 vCPUs (Intel Xeon).", "r²SCAN single point (5 atoms, 784 k-points): 21 s on 4 vCPUs (Intel Xeon).", "Together these used 6.7 vCPU-minutes."]}}